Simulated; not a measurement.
{"formula": "In3GaO6", "space_group": "R-3", "property": "large polarons", "method": {"name": "r²SCAN, by Fröhlich's model and Feynman's solution of it, from the band masses, the Born charges and the vibrations at Γ", "program": "dft", "known_error": "In our tests on six simple semiconductors and halides, the electrons' coupling lay within 20% of the value that follows from measurements in five (listed by Devreese, arXiv:cond-mat/0004497) and was half of it in CuCl (whose measured phonon we took from memory), and holes, edges of d or f bands and compounds of Pb, Bi or Po weren't tested."}, "notes": ["Spin–orbit coupling is left out. Where an edge is made of the levels of In, other than s levels, it can change that carrier's mass severalfold, and the other values change with the mass.", "Masses are in electron masses, at the polar phonons' energy from each band edge, and α is the Fröhlich coupling. The model leaves out short-range forces, which can trap a carrier whatever its α.", "Here k is in the reciprocal vectors of the cell that is given.", "The remaining notes are on the crystal's structure and ground state.", "The gap of an oxide of Zn, Cd, In or tetravalent Sn in r²SCAN is often half the real one."], "structure": {"cell": {"a": 8.94, "c": 10.577}, "sites": [["In", "18f", 0.0426, 0.2667, 0.2067], ["Ga", "3a", 0, 0, 0], ["Ga", "3b", 0, 0, 0.5], ["O", "18f", 0.0241, 0.2036, 0.4026], ["O", "18f", 0.0267, 0.185, 0.883]], "relaxed_in": "r²SCAN", "starting_structure": "a calculated one from the Alexandria database"}, "values": {"electron_frohlich_coupling": 0.953, "electron_polaron_binding_meV": 69, "electron_polaron_mass_m_e": 0.26, "hole_frohlich_coupling": null, "hole_polaron_binding_meV": null, "hole_polaron_mass_m_e": null, "mean_longitudinal_polar_phonon_meV": 71}, "ground_state": {"method": "r²SCAN", "program": "dft", "energy_above_hull_meV_per_atom": 20, "magnetic_order": "none"}, "notes_on_the_results": {"notes": ["ε∞ is 4.23 and ε₀ is 11.4, and 1/ε∞ − 1/ε₀, as a mean over directions, is 0.148. The longitudinal polar modes that screen most lie between 61 and 79 meV.", "Electrons, at Γ: the conductivity mass is 0.22, and α uses ⟨√m⟩² = 0.21. Summed over the polar modes, α is 0.95, and with a mean phonon of 71 meV the length √(ħ/2mω) is 15.8 Å. The polaron is bound by 68.5 meV, and its mass is 0.26.", "Holes, at the zone-boundary point k = (0.5, 0.5, 0): the conductivity mass is 3.6, and α uses ⟨√m⟩² = 5.1. Summed over the polar modes, α is 4.65, and with a mean phonon of 71 meV the length √(ħ/2mω) is 3.2 Å. The polaron is bound by 353 meV, and its mass is 18. With the band's anisotropy, the coupling adds to the polaron's mass, to first order, as α = 6.36 would in a round band. By direction and band, the masses run from about 1.6 to 45 or more, so one mass stands for them only roughly. The polaron's mass is unsure, since at so strong a coupling it rises steeply with any error in α, and the carrier may trap itself. Many carriers would lie further from the edge than the band was followed, so the conductivity mass and the polaron's mass are rough. None of these numbers for the holes counts as a value, since in some directions their band turns back short of the energy at which its mass is fitted, so that the fitted masses jump from one direction to the next, and since in r²SCAN another valley at the zone-boundary point k = (0.5, 0, 0.5), or a flat stretch of the band, lies within 0.05 eV of their edge, and the model leaves that out.", "Each band within 0.12 eV of an edge is calculated out to 0.4 Å⁻¹ from it, and interpolated smoothly between the calculated directions. The conductivity mass is from the carriers' mean squared speed in those bands, by Boltzmann's weights. Their kT is set to two fifths of the phonons' energy, so that a parabolic band's current would be carried at that energy.", "For the coupling and the range of masses, a band is taken as a parabola in each direction, which understates α and the polaron's mass where it flattens further out. Where it doesn't reach the phonons' energy, the parabola is fitted where it comes nearest to that, and is rough. In the coupling, a split-off band counts by its Boltzmann factor at 300 K, or is left out if it's over 0.04 eV away and flat in some direction. A polaron's mass is the conductivity mass times the factor that Feynman's whole solution gives for the ellipsoid that best fits its band."]}, "run_times": {"this_property": ["r²SCAN DFPT Γ-point phonons, permittivity and Born charges with their ground state (20 atoms, 54 k-points, 288-point k-mesh for the field's response in a reduced basis): 15 min on 16 vCPUs (AMD EPYC).", "r²SCAN single point with band energies, 2 runs (20 atoms, 54 k-points): 5 s (bands at 77 k-points) and 21 s (bands at 189 k-points) on 16 vCPUs.", "r²SCAN single point with band energies, 2 runs (20 atoms, 54 k-points, bands at 10 k-points): 13 to 15 s each on 4 vCPUs (AMD EPYC).", "Together these used 4.2 vCPU-hours."]}}